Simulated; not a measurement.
{"material": "amorphous SiO₂/largely crystalline HfO₂ with an oxide layer of 50% Al and 50% Hg", "family": "dipole layers between amorphous silica and largely crystalline hafnia", "design": {"dopant": "Hg", "codopant": "Al", "share": 50}, "added_cations_1e14_per_cm2": {"Al": 3.63, "Hg": 3.63}, "method": "Learned potentials made this structure. NEP89 quenched the two films, and PET-MAD relaxed them, and then, with every mass set to 25 u, melted the middle of the stack at 5000 K, held it at 3200 K for 4.5 ps, cooled it to 1400 K in 9 ps and then to 100 K, and relaxed it. r²SCAN at 500 eV (PAW, Γ point, dipole correction) then relaxed it for up to 12 steps, towards 0.12 eV/Å. Atoms tagged 0 stayed where the potentials put them, and those tagged 2 moved as one body. The undoped stacks' and crystalline oxides' values were calculated beforehand in the DFT code, with the same PAW files. A threshold shift is the vacuum step of a blank, which is the same stack with a layer of HfO₂, less this stack's.", "check_against_measurements": "This method missed its check: for six elements, differences between mean shifts were 0.32 V off, where 0.25 was allowed and predicting no change gives 0.44. That supports a large change's direction, and not its size. The other quantities are unchecked. Measured with Al alone, in other stacks: +40 mV for each 10¹⁴/cm² (Suarez-Segovia et al., IEEE Electron Device Letters), and +0.12 V for 0.56 nm of its oxide (Zheng et al., IEEE Transactions on Electron Devices, 2022). No measured shift was compared for Hg.", "limits": "There is no silicon channel, gate metal or fixed charge, and the layer was put at the interface by hand. The potentials have no explicit long-range electrostatics. PET-MAD's energies favour large dipoles more than r²SCAN's do, so it probably exaggerates differences between layers. The slab's free faces can set its gap. The melt's height is fixed by an assumed volume for each oxide, which the added thickness mostly repeats.", "note": "This is one small glass. Its step scatters from glass to glass by 0.6 to 1.2 V, depending on the layer, so only the mean of many is a prediction. A state's shares are as the DFT code divides it among the atoms, and another division would give other shares.", "zero_of_the_shifts": "The blank only adds HfO₂ to HfO₂, which should shift nothing, yet its vacuum step lies 0.26 ± 0.05 V from that of the stack with no layer, for an unknown cause. So the zero of these shifts is unsure by about that much, and those from the blank were mostly more negative than the measured ones.", "threshold_shift_of_all_cells_V": {"mean": -0.323, "standard_error": 0.075, "cells": 103, "mean_from_the_stack_with_no_layer": -0.052}, "r2SCAN": {"vacuum_step_hafnia_less_silica_eV": -0.329, "slab_gap_eV": 1.58, "highest_filled_state_shares": {"O": 0.91, "Si": 0.0, "Hf": 0.04, "Al": 0.01, "Hg": 0.04}, "lowest_empty_state_shares": {"O": 0.49, "Si": 0.03, "Hf": 0.02, "Al": 0.01, "Hg": 0.46}, "threshold_shift_V": -0.962, "largest_force_left_eV_per_angstrom": 0.54, "dopants": {"Al": {"effective_coordination_number": 4.26, "oxygen_bond_angstrom": 1.821, "share_of_its_oxygens_on_Si": 0.0, "share_of_its_oxygens_on_Hf": 0.86}, "Hg": {"effective_coordination_number": 3.32, "oxygen_bond_angstrom": 2.191, "share_of_its_oxygens_on_Si": 0.15, "share_of_its_oxygens_on_Hf": 0.77}}, "Si_O_Si_bridges": 48, "oxygens_on_one_Si": 0, "O_O_bonds": 0}, "structure_from_the_learned_potentials": {"cell_angstrom": [10.5, 10.5, 29.0], "elements": "O Si O Si O O O Si Si Si Si O O O O O O O Si O O O O O O O O Si Si O O O Si Si Si Si O O O O O Si O Si Si O O Si O O O Si Si Si O O Si O O O O O O O O O O Si Si O O Si O O O Hf Hf O O O O Hf Hf O O Hf O O O Hf Hf O Hf O O O O O O Hf Hf Hf O Hf Hf O O O O O O O O O Hf Hf Hf O O O O Hf Hf O O O Hf O O Hf O Hf Hf O Hf O O O O Hf O O O O Al O Al Hg Hg O Hg O O O Al Hg O O Al O O O", "tags": "000111001000100001110011001000101100001100001110000111111100111110111110122111221122221221111121112222111211111111122221222222111121212122122222111111111111111111", "positions_angstrom": [[5.39, 8.342, 5.874], [2.246, 3.444, 5.958], [2.34, 6.485, 7.942], [2.382, 8.986, 11.578], [9.053, 5.314, 10.708], [6.219, 9.327, 12.686], [1.194, 2.421, 5.24], [0.856, 8.887, 6.456], [7.691, 4.61, 10.104], [4.861, 2.137, 6.572], [2.404, 6.354, 6.313], [0.125, 1.775, 7.565], [9.771, 9.424, 10.32], [1.341, 10.381, 6.019], [5.27, 7.155, 8.19], [6.27, 3.005, 6.584], [5.158, 4.375, 8.433], [3.096, 3.837, 9.817], [1.722, 1.386, 11.249], [5.644, 6.771, 12.65], [3.773, 2.955, 5.665], [7.704, 4.504, 8.468], [8.769, 9.986, 12.685], [3.831, 5.042, 11.96], [3.962, 6.274, 5.944], [1.108, 8.76, 8.054], [2.35, 8.078, 10.23], [6.443, 4.4, 7.437], [5.823, 9.786, 6.488], [7.312, 9.922, 5.899], [7.417, 10.436, 10.477], [1.628, 7.661, 5.718], [5.451, 5.288, 12.047], [6.405, 2.702, 11.666], [0.986, 2.712, 8.545], [5.941, 8.342, 9.045], [6.418, 5.698, 6.445], [5.719, 9.681, 8.116], [2.67, 0.072, 11.328], [0.873, 8.92, 12.287], [4.353, 1.982, 8.124], [0.433, 1.247, 6.062], [5.031, 0.62, 6.014], [8.786, 10.09, 6.451], [10.158, 9.938, 11.82], [5.248, 8.366, 10.49], [3.604, 8.448, 12.477], [1.553, 7.498, 8.955], [9.752, 8.802, 6.188], [9.444, 0.815, 5.6], [1.853, 4.984, 5.623], [2.637, 4.157, 11.335], [0.076, 5.202, 10.136], [5.172, 8.224, 12.113], [0.28, 0.939, 11.861], [2.316, 2.701, 12.022], [7.275, 10.403, 12.102], [5.196, 2.558, 10.567], [0.121, 3.906, 9.193], [8.699, 10.322, 8.067], [7.574, 8.203, 9.208], [6.357, 5.381, 10.654], [6.04, 3.915, 12.71], [0.284, 6.637, 9.453], [1.532, 1.725, 9.691], [2.088, 3.343, 7.557], [1.234, 5.014, 11.282], [8.397, 9.595, 9.466], [4.452, 3.159, 9.237], [7.695, 3.129, 10.773], [6.745, 1.373, 12.506], [5.295, 6.881, 6.588], [6.127, 7.547, 20.044], [7.826, 0.571, 23.756], [7.498, 9.321, 21.942], [4.904, 5.815, 19.582], [7.366, 0.559, 18.332], [0.947, 7.489, 20.052], [10.267, 0.576, 23.705], [4.969, 9.327, 21.746], [1.156, 5.598, 18.082], [10.491, 6.089, 16.178], [1.135, 4.071, 22.231], [2.575, 4.069, 23.758], [5.016, 7.575, 23.704], [8.972, 5.821, 23.331], [3.314, 3.474, 17.037], [7.826, 4.071, 23.76], [2.248, 2.321, 21.943], [10.01, 2.301, 19.583], [7.398, 7.592, 18.372], [3.632, 0.721, 19.796], [8.027, 4.195, 17.522], [1.88, 7.226, 16.255], [2.576, 0.57, 23.757], [0.76, 9.086, 18.091], [0.755, 0.579, 20.134], [5.622, 1.886, 17.954], [7.498, 2.322, 21.944], [3.72, 5.82, 23.332], [3.721, 9.319, 23.331], [6.385, 4.072, 22.232], [0.885, 5.292, 14.461], [10.094, 5.88, 19.622], [9.984, 9.348, 19.614], [2.248, 9.321, 21.943], [3.562, 4.112, 19.453], [6.182, 0.608, 20.101], [6.732, 7.191, 16.451], [0.912, 4.08, 20.125], [4.287, 8.641, 15.238], [5.981, 4.037, 20.192], [8.967, 4.176, 19.399], [4.408, 1.311, 15.665], [4.769, 2.388, 19.728], [1.134, 0.571, 22.232], [8.972, 2.321, 23.333], [10.267, 4.076, 23.701], [10.221, 2.328, 21.747], [9.071, 6.309, 17.781], [7.826, 7.571, 23.757], [1.136, 7.571, 22.229], [8.971, 9.321, 23.332], [2.576, 7.569, 23.755], [10.22, 9.33, 21.746], [10.219, 5.83, 21.746], [4.598, 9.436, 19.676], [8.88, 7.55, 19.924], [0.998, 2.514, 18.144], [2.17, 7.668, 18.316], [2.248, 5.819, 21.943], [4.955, 10.052, 16.34], [6.385, 7.571, 22.231], [5.927, 9.373, 18.16], [6.385, 0.57, 22.231], [4.152, 6.531, 17.567], [7.498, 5.82, 21.945], [10.267, 7.576, 23.702], [3.59, 7.633, 19.797], [3.721, 2.32, 23.333], [4.97, 2.327, 21.749], [5.016, 4.075, 23.704], [5.016, 0.572, 23.703], [4.969, 5.83, 21.747], [1.998, 3.981, 18.577], [8.503, 9.321, 18.086], [4.907, 2.742, 16.546], [10.026, 6.432, 13.084], [2.436, 4.287, 15.35], [6.49, 5.609, 18.297], [2.038, 0.679, 17.965], [9.528, 7.46, 15.0], [3.391, 9.465, 17.806], [8.831, 0.61, 19.774], [5.61, 5.79, 16.516], [8.143, 8.947, 15.46], [9.382, 4.426, 16.149], [6.963, 0.017, 16.116], [3.574, 7.157, 15.786], [6.164, 4.028, 16.388], [8.454, 2.24, 17.891], [4.414, 5.776, 15.142]]}, "structure_after_r2SCAN": {"cell_angstrom": [10.5, 10.5, 29.0], "elements": "O Si O Si O O O Si Si Si Si O O O O O O O Si O O O O O O O O Si Si O O O Si Si Si Si O O O O O Si O Si Si O O Si O O O Si Si Si O O Si O O O O O O O O O O Si Si O O Si O O O Hf Hf O O O O Hf Hf O O Hf O O O Hf Hf O Hf O O O O O O Hf Hf Hf O Hf Hf O O O O O O O O O Hf Hf Hf O O O O Hf Hf O O O Hf O O Hf O Hf Hf O Hf O O O O Hf O O O O Al O Al Hg Hg O Hg O O O Al Hg O O Al O O O", "tags": "000111001000100001110011001000101100001100001110000111111100111110111110122111221122221221111121112222111211111111122221222222111121212122122222111111111111111111", "positions_angstrom": [[5.39, 8.342, 5.874], [2.246, 3.444, 5.958], [2.34, 6.485, 7.942], [2.496, 9.023, 11.462], [9.039, 5.292, 10.687], [6.283, 9.29, 12.687], [1.194, 2.421, 5.24], [0.856, 8.887, 6.456], [7.682, 4.566, 10.134], [4.861, 2.137, 6.572], [2.404, 6.354, 6.313], [0.125, 1.775, 7.565], [9.826, 9.352, 10.275], [1.341, 10.381, 6.019], [5.27, 7.155, 8.19], [6.27, 3.005, 6.584], [5.158, 4.375, 8.433], [3.155, 3.824, 9.869], [1.768, 1.372, 11.212], [5.746, 6.752, 12.56], [3.773, 2.955, 5.665], [7.704, 4.504, 8.468], [8.861, 9.89, 12.651], [3.842, 4.98, 12.083], [3.962, 6.274, 5.944], [1.108, 8.76, 8.054], [2.439, 8.09, 10.158], [6.443, 4.4, 7.437], [5.823, 9.786, 6.488], [7.312, 9.922, 5.899], [7.491, 10.382, 10.482], [1.628, 7.661, 5.718], [5.483, 5.163, 12.32], [6.482, 2.601, 11.614], [0.986, 2.712, 8.545], [5.941, 8.342, 9.045], [6.418, 5.698, 6.445], [5.719, 9.681, 8.116], [2.774, 0.092, 11.252], [1.001, 8.891, 12.221], [4.353, 1.982, 8.124], [0.433, 1.247, 6.062], [5.031, 0.62, 6.014], [8.786, 10.09, 6.451], [10.221, 9.872, 11.762], [5.264, 8.408, 10.496], [3.618, 8.395, 12.439], [1.553, 7.498, 8.955], [9.752, 8.802, 6.188], [9.444, 0.815, 5.6], [1.853, 4.984, 5.623], [2.652, 4.144, 11.374], [0.058, 5.197, 10.158], [5.238, 8.19, 12.124], [0.353, 0.86, 11.826], [2.333, 2.663, 12.017], [7.36, 10.336, 12.103], [5.26, 2.451, 10.526], [0.121, 3.906, 9.193], [8.699, 10.322, 8.067], [7.576, 8.177, 9.174], [6.332, 5.202, 10.799], [6.074, 3.694, 12.747], [0.306, 6.648, 9.5], [1.554, 1.719, 9.669], [2.088, 3.343, 7.557], [1.275, 5.026, 11.243], [8.43, 9.546, 9.447], [4.495, 3.142, 9.257], [7.765, 3.041, 10.72], [6.852, 1.3, 12.491], [5.295, 6.881, 6.588], [6.669, 6.882, 19.59], [8.377, -0.087, 23.307], [8.049, 8.663, 21.494], [5.483, 5.126, 19.14], [7.921, -0.085, 17.894], [1.516, 6.819, 19.589], [10.818, -0.082, 23.256], [5.52, 8.669, 21.297], [1.726, 4.973, 17.575], [10.933, 5.389, 15.787], [1.687, 3.413, 21.782], [3.126, 3.412, 23.309], [5.568, 6.918, 23.256], [9.523, 5.163, 22.882], [3.868, 2.873, 16.516], [8.377, 3.413, 23.311], [2.8, 1.663, 21.495], [10.563, 1.637, 19.145], [7.943, 6.957, 17.936], [4.176, 0.063, 19.349], [8.559, 3.533, 17.106], [2.512, 6.611, 15.684], [3.127, -0.088, 23.308], [1.302, 8.402, 17.625], [1.313, -0.081, 19.651], [6.14, 1.216, 17.474], [8.049, 1.664, 21.495], [4.272, 5.162, 22.884], [4.272, 8.662, 22.882], [6.937, 3.414, 21.784], [1.452, 4.717, 13.963], [10.65, 5.235, 19.202], [10.542, 8.706, 19.17], [2.799, 8.663, 21.494], [4.121, 3.454, 18.957], [6.724, -0.037, 19.64], [7.356, 6.551, 15.99], [1.477, 3.458, 19.659], [4.835, 8.088, 14.778], [6.539, 3.366, 19.72], [9.528, 3.526, 18.958], [4.99, 0.7, 15.153], [5.323, 1.713, 19.282], [1.686, -0.087, 21.783], [9.523, 1.664, 22.884], [10.818, 3.418, 23.253], [10.772, 1.67, 21.298], [9.615, 5.63, 17.353], [8.378, 6.913, 23.308], [1.687, 6.913, 21.78], [9.522, 8.663, 22.883], [3.127, 6.912, 23.307], [10.771, 8.672, 21.297], [10.771, 5.172, 21.297], [5.154, 8.78, 19.235], [9.431, 6.894, 19.475], [1.548, 1.885, 17.694], [2.717, 7.025, 17.851], [2.799, 5.162, 21.494], [5.528, 9.476, 15.905], [6.937, 6.913, 21.783], [6.478, 8.712, 17.716], [6.936, -0.088, 21.782], [4.742, 5.863, 17.006], [8.05, 5.162, 21.496], [10.818, 6.918, 23.253], [4.146, 6.963, 19.279], [4.272, 1.662, 22.884], [5.522, 1.669, 21.3], [5.567, 3.417, 23.255], [5.568, -0.085, 23.255], [5.521, 5.172, 21.299], [2.54, 3.341, 18.13], [9.059, 8.681, 17.662], [5.454, 2.113, 16.066], [12.172, 6.847, 13.474], [2.879, 3.689, 14.964], [7.039, 4.963, 17.835], [2.583, 0.035, 17.51], [10.226, 6.926, 14.708], [3.945, 8.824, 17.335], [9.376, -0.038, 19.336], [6.24, 5.156, 16.015], [8.792, 8.36, 15.09], [9.882, 3.752, 15.671], [7.541, -0.609, 15.702], [4.255, 6.558, 15.366], [6.71, 3.388, 15.921], [9.0, 1.593, 17.457], [5.101, 5.268, 14.521]]}, "run_times": ["melt and quench of 2 cells with the learned potential PET-MAD, 64 runs (162 atoms): 2,296 to 6,358 s each on 4 vCPUs (AMD EPYC, Intel Xeon).", "r²SCAN relaxation, 126 runs (162 atoms): 115 to 1,462 s each on 16 vCPUs (AMD EPYC, Intel Xeon).", "HSE06 single point, 4 runs (162 atoms): 617 to 666 s each on 16 vCPUs (AMD EPYC)."]}